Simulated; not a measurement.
{"formula": "La2AsS", "space_group": "P4/mmm", "property": "relaxed structure and formation energy", "method": {"name": "r²SCAN+rVV10", "program": "dft"}, "notes": ["A learned potential took the relaxation's first steps, and DFT finished it. No distortion of lower symmetry was looked for, except any that an order of spins or orbitals brings, so the crystal may be unstable against one.", "The hull is built from a list of measured and predicted phases of these elements, in the same method. Most of those were relaxed by a learned potential and then loosely by DFT, which in a few left the potential's cell as it was.", "The states at the Fermi level are averaged over about 0.1 eV.", "A label such as La1 counts that element's sites, in the structure's order.", "The formation energy is relative to double hcp La, grey As and orthorhombic S₈."], "values": {"formation_energy_eV_per_atom": -2.173, "energy_above_hull_meV_per_atom": 4, "cohesive_energy_eV_per_atom": 5.82, "band_gap_eV": 0.0, "states_at_fermi_level_per_eV_per_atom": 0.37, "unenhanced_sommerfeld_coefficient_mJ_per_K2_per_mol_of_atoms": 0.87, "density_g_per_cm3": 5.84, "volume_Å3_per_atom": 27.37, "magnetic_order": "none", "dimensions_of_bonding": 3, "is_polar": false, "nearest_neighbours_Å": {"La–As": 3.01, "La–S": 3.01}, "neighbours": {"La1": "2 As at 3.01 Å and 4 S at 3.02 Å [LaAs₂S₄ octahedron]", "La2": "2 S at 3.01 Å and 4 As at 3.02 Å [LaS₂As₄ octahedron]", "As": "6 La (2 at 3.01 and 4 at 3.02 Å)", "S": "6 La (2 at 3.01 and 4 at 3.02 Å)"}, "lowest_mixture_of_other_formulas": [{"formula": "La3As2S", "space_group": "Immm", "share_of_atoms": 0.5, "formation_energy_eV_per_atom": -2.078, "structure_is_from": "Alexandria"}, {"formula": "La3AsS2", "space_group": "Immm", "share_of_atoms": 0.5, "formation_energy_eV_per_atom": -2.275, "structure_is_from": "Alexandria"}], "energy_above_that_mixture_meV_per_atom": 4}, "structure": {"cell": {"a": 4.265, "c": 6.019}, "sites": [["La", "1a", 0, 0, 0], ["La", "1d", 0.5, 0.5, 0.5], ["As", "1b", 0, 0, 0.5], ["S", "1c", 0.5, 0.5, 0]], "relaxed_in": "r²SCAN+rVV10", "before_relaxation": {"source": "a calculated one from the Alexandria database", "space_group": "P4/mmm", "cell": {"a": 4.276, "c": 6.039}, "sites": [["La", "1a", 0, 0, 0], ["La", "1d", 0.5, 0.5, 0.5], ["As", "1b", 0, 0, 0.5], ["S", "1c", 0.5, 0.5, 0]]}}, "notes_on_the_results": {"notes": ["Through its 2 As and 4 S, La1 shares edges with 12 La, and corners with 6 La (La–As/S–La 180°). Through its 4 As and 2 S, La2 shares edges with 12 La, and corners with 6 La (La–S/As–La 180°).", "Another structure of this formula, one built by analogy with a form of Y₂AsS, in space group R-3m, lies 3 meV per atom below the crystal, which counts as a tie, and has nearly the same volume.", "No lower state came from starting with parallel spins."], "on_the_method": {"known_error": "On compounds with a large volume per atom in our tests, it missed measured formation enthalpies by 0.06 eV per atom and volumes by 1.7% on average. Its competing phases and elements may have used any of our builds. Put on one zero, their energies agreed within 0.13 meV per atom in nine of ten, but about one magnetic run in fifty ended in another state."}}, "run_times": {"relaxation_and_ground_state": ["The learned potential PET-MAD, first guess at the structure, which DFT may not use (4 atoms): 11 s on 4 vCPUs (AMD EPYC).", "r²SCAN+rVV10 single point, 4 runs (4 atoms): from 4 s (256 k-points, light settings) to 7 s (256 k-points, spin-polarised, light settings) on 4 vCPUs (AMD EPYC), summing to 24 s.", "r²SCAN+rVV10 relaxation (4 atoms, 360 k-points, 4 steps): 10 s on 4 vCPUs (AMD EPYC).", "r²SCAN+rVV10 relaxation (4 atoms, 1,936 k-points, 4 steps): 10 s on 16 vCPUs (AMD EPYC).", "r²SCAN+rVV10 single point with band energies (4 atoms, 392 k-points, bands at 193 k-points): 12 s on 4 vCPUs (Intel Xeon).", "Together these used 6.5 vCPU-minutes."]}}